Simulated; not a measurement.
{"material": "amorphous SiO₂/largely crystalline HfO₂ with an oxide layer of Eu", "family": "dipole layers between amorphous silica and largely crystalline hafnia", "design": {"dopant": "Eu", "codopant": null, "share": 50}, "added_cations_1e14_per_cm2": {"Eu": 7.26}, "method": "Learned potentials made this structure. NEP89 quenched the two films, and PET-MAD relaxed them, and then, with every mass set to 25 u, melted the middle of the stack at 5000 K, held it at 3200 K for 4.5 ps, cooled it to 1400 K in 9 ps and then to 100 K, and relaxed it. r²SCAN in VASP at 420 eV (PAW, Γ point, dipole correction) then relaxed it for up to 12 steps, towards 0.12 eV/Å. Atoms tagged 0 stayed where the potentials put them, and those tagged 2 moved as one body. A threshold shift is the vacuum step of a blank, which is the same stack with a layer of HfO₂, less this stack's. The learned potential is poor for open 4f shells, so it melted Y in place of Eu, and only the DFT relaxation tells the two apart. There Eu is trivalent, with its 4f electrons held in the core, so their levels are left out of the gap. Our DFT code has no PAW file of Eu, Gd or Yb with 4f in the core, so VASP calculated these cells. The undoped ones are our DFT code's.", "check_against_measurements": "This method missed its check: for six elements, differences between mean shifts were 0.32 V off, where 0.25 was allowed and predicting no change gives 0.44. That supports a large change's direction, and not its size. The other quantities are unchecked. No measured shift was compared for Eu.", "limits": "There is no silicon channel, gate metal or fixed charge, and the layer was put at the interface by hand. The potentials have no explicit long-range electrostatics. PET-MAD's energies favour large dipoles more than r²SCAN's do, so it probably exaggerates differences between layers. The slab's free faces can set its gap. The melt's height is fixed by an assumed volume for each oxide, which the added thickness mostly repeats.", "note": "This is one small glass. Its step scatters from glass to glass by 0.6 to 1.2 V, depending on the layer, so only the mean of many is a prediction. A state's shares are of its weight inside VASP's PAW spheres, and another division would give other shares.", "zero_of_the_shifts": "The blank only adds HfO₂ to HfO₂, which should shift nothing, yet its vacuum step lies 0.26 ± 0.05 V from that of the stack with no layer, for an unknown cause. So the zero of these shifts is unsure by about that much, and those from the blank were mostly more negative than the measured ones.", "threshold_shift_of_all_cells_V": {"mean": -0.406, "standard_error": 0.071, "cells": 128, "mean_from_the_stack_with_no_layer": -0.141}, "r2SCAN": {"vacuum_step_hafnia_less_silica_eV": -1.693, "slab_gap_eV": 3.74, "highest_filled_state_shares": {"Si": 0.0, "O": 0.87, "Hf": 0.06, "Eu": 0.06}, "lowest_empty_state_shares": {"Si": 0.0, "O": 0.15, "Hf": 0.85, "Eu": 0.0}, "threshold_shift_V": 1.072, "largest_force_left_eV_per_angstrom": 0.289, "dopants": {"Eu": {"effective_coordination_number": 5.42, "oxygen_bond_angstrom": 2.334, "share_of_its_oxygens_on_Si": 0.61, "share_of_its_oxygens_on_Hf": 0.36}}, "Si_O_Si_bridges": 41, "oxygens_on_one_Si": 14, "O_O_bonds": 0}, "structure_from_the_learned_potentials": {"cell_angstrom": [10.5, 10.5, 30.0], "elements": "Si O O Si Si O O O O Si O O O Si O Si O Si O O O O Si O Si Si Si Si O O Si O O O Si Si Si Si O O O O Si O O O Si O O O O O O O O Si O O O O O O O O O Si O Si O Si O Si O O O Hf O O Hf O Hf Hf Hf O O Hf Hf O Hf O O O Hf O Hf O O O O O Hf Hf O O Hf O Hf O O O O O O Hf Hf O O Hf O O O O O Hf O Hf O O O Hf O Hf O O O Hf Hf O O Hf O O O O Eu Eu O O O Eu Eu O O O O O O O Eu O Eu Eu Eu O", "tags": "01111010111010101101110001110011001101001000010100111111110111100010000121221121212121122221121111212221221111211112212212112222221221121211212111111111111111111111", "positions_angstrom": [[6.169, 8.598, 8.774], [8.447, 10.159, 12.349], [9.943, 2.947, 10.338], [9.532, 10.293, 11.195], [10.033, 3.691, 14.457], [3.147, 6.063, 7.014], [3.077, 7.718, 11.181], [7.966, 6.501, 6.271], [5.48, 8.19, 10.194], [8.155, 7.087, 12.638], [8.673, 4.025, 15.263], [3.481, 0.656, 8.434], [6.753, 10.424, 14.662], [1.668, 5.991, 7.705], [7.456, 5.664, 13.1], [1.436, 3.488, 6.405], [0.2, 0.811, 11.802], [4.524, 3.156, 13.615], [7.749, 8.847, 8.965], [8.686, 7.45, 16.374], [5.359, 0.96, 10.444], [0.88, 6.122, 11.585], [9.06, 3.06, 6.751], [9.16, 4.525, 7.395], [2.323, 1.757, 8.622], [0.089, 2.462, 11.774], [6.0, 1.244, 15.272], [2.24, 6.419, 10.729], [2.502, 4.258, 5.392], [5.231, 5.897, 5.614], [8.826, 7.881, 9.727], [9.704, 3.039, 12.983], [0.892, 1.212, 9.143], [1.892, 6.64, 9.184], [4.626, 8.014, 11.567], [1.962, 8.343, 14.905], [6.396, 6.218, 6.758], [0.564, 6.375, 13.15], [6.425, 4.864, 7.696], [9.197, 1.808, 7.784], [9.673, 7.211, 13.248], [5.918, 7.503, 7.614], [6.14, 3.351, 7.118], [2.119, 2.193, 7.069], [5.834, 2.175, 8.188], [2.928, 2.854, 9.641], [3.899, 4.96, 6.042], [4.836, 9.234, 12.598], [10.445, 3.09, 5.811], [4.702, 3.563, 6.37], [0.429, 5.071, 14.126], [1.567, 3.093, 11.901], [3.124, 5.081, 10.921], [4.514, 0.77, 15.702], [5.123, 6.665, 12.329], [2.915, 3.499, 11.11], [5.174, 4.616, 13.898], [8.886, 0.645, 9.97], [7.493, 2.953, 6.236], [4.098, 2.993, 12.076], [8.173, 7.122, 11.019], [9.952, 8.871, 10.442], [3.099, 7.553, 15.789], [9.209, 6.753, 8.602], [0.376, 6.528, 6.784], [5.028, 0.92, 8.853], [1.782, 7.302, 13.642], [9.854, 1.72, 9.267], [5.696, 10.062, 8.353], [9.309, 6.097, 7.154], [1.32, 4.409, 7.765], [5.934, 6.029, 13.554], [7.381, 10.065, 22.79], [3.379, 3.159, 14.751], [2.128, 2.33, 24.556], [5.632, 3.701, 23.08], [0.301, 8.658, 18.76], [3.771, 8.564, 18.878], [3.883, 6.285, 24.183], [2.023, 0.836, 20.434], [2.131, 3.7, 23.083], [5.64, 9.813, 18.903], [9.131, 8.951, 23.083], [3.842, 3.316, 18.888], [5.634, 5.14, 24.606], [7.406, 1.945, 20.362], [0.208, 7.545, 20.53], [7.38, 7.539, 22.599], [0.383, 6.286, 24.183], [0.378, 7.538, 22.598], [9.131, 7.581, 24.556], [9.43, 0.867, 20.013], [2.275, 9.968, 18.941], [5.633, 10.39, 24.606], [2.082, 4.446, 18.915], [9.16, 3.327, 21.002], [7.324, 5.717, 18.983], [9.117, 8.752, 20.926], [2.128, 7.58, 24.558], [5.672, 0.919, 20.703], [2.13, 8.95, 23.084], [7.383, 6.286, 24.182], [3.876, 7.538, 22.6], [5.723, 9.199, 17.081], [0.382, 1.037, 24.181], [0.381, 10.064, 22.792], [0.428, 2.11, 20.547], [5.613, 6.21, 20.724], [5.622, 8.705, 20.839], [9.434, 5.092, 17.461], [0.378, 2.288, 22.596], [5.377, 5.092, 17.258], [2.101, 3.451, 20.921], [9.15, 4.692, 19.377], [7.361, 7.259, 20.482], [9.131, 10.389, 24.606], [3.875, 2.288, 22.597], [5.385, 4.79, 19.257], [0.383, 4.815, 22.793], [2.132, 10.389, 24.607], [2.005, 5.148, 17.062], [5.629, 2.331, 24.552], [3.52, 5.782, 19.509], [3.96, 7.463, 20.514], [2.134, 5.138, 24.608], [3.882, 1.037, 24.181], [9.129, 2.331, 24.552], [3.882, 4.814, 22.793], [5.629, 7.581, 24.554], [9.132, 3.702, 23.08], [1.646, 0.446, 17.426], [7.382, 1.038, 24.179], [3.881, 10.064, 22.793], [9.1, 6.202, 20.765], [0.676, 5.945, 19.353], [5.631, 8.952, 23.082], [3.971, 1.951, 20.405], [7.377, 2.29, 22.596], [0.505, 8.432, 15.587], [8.94, 9.842, 18.707], [9.133, 5.14, 24.606], [9.113, 0.042, 16.859], [7.382, 4.817, 22.79], [2.593, 9.784, 14.583], [2.319, 1.262, 15.586], [8.872, 2.334, 16.873], [5.698, 6.7, 15.022], [0.327, 3.253, 18.893], [0.295, 2.551, 15.356], [8.745, 9.11, 15.034], [6.319, 0.284, 12.223], [7.813, 3.178, 18.795], [7.467, 8.493, 18.929], [7.269, 0.572, 18.819], [4.001, 0.578, 18.866], [6.865, 2.159, 16.215], [7.344, 8.14, 13.515], [5.694, 2.013, 13.764], [4.907, 8.988, 15.17], [5.719, 3.414, 20.786], [0.256, 6.788, 17.103], [3.815, 5.379, 15.825], [7.487, 5.688, 16.536], [2.082, 8.441, 20.901]]}, "structure_after_r2SCAN": {"cell_angstrom": [10.5, 10.5, 30.0], "elements": "Si O O Si Si O O O O Si O O O Si O Si O Si O O O O Si O Si Si Si Si O O Si O O O Si Si Si Si O O O O Si O O O Si O O O O O O O O Si O O O O O O O O O Si O Si O Si O Si O O O Hf O O Hf O Hf Hf Hf O O Hf Hf O Hf O O O Hf O Hf O O O O O Hf Hf O O Hf O Hf O O O O O O Hf Hf O O Hf O O O O O Hf O Hf O O O Hf O Hf O O O Hf Hf O O Hf O O O O Eu Eu O O O Eu Eu O O O O O O O Eu O Eu Eu Eu O", "tags": "01111010111010101101110001110011001101001000010100111111110111100010000121221121212121122221121111212221221111211112212212112222221221121211212111111111111111111111", "positions_angstrom": [[6.169, 8.598, 8.774], [8.598, 10.084, 12.425], [9.939, 2.96, 10.314], [9.61, 10.266, 11.211], [9.921, 3.633, 14.399], [3.147, 6.063, 7.014], [2.998, 7.745, 11.188], [7.966, 6.501, 6.271], [5.453, 8.206, 10.191], [8.082, 7.093, 12.579], [8.557, 3.964, 15.179], [3.481, 0.656, 8.434], [6.703, 10.415, 14.646], [1.668, 5.991, 7.705], [7.398, 5.671, 13.05], [1.436, 3.488, 6.405], [0.272, 0.816, 11.769], [4.497, 3.118, 13.537], [7.749, 8.847, 8.965], [8.596, 7.338, 16.276], [5.348, 0.958, 10.44], [0.785, 6.143, 11.547], [9.06, 3.06, 6.751], [9.16, 4.525, 7.395], [2.323, 1.757, 8.622], [0.083, 2.46, 11.744], [5.925, 1.23, 15.236], [2.177, 6.436, 10.739], [2.502, 4.258, 5.392], [5.231, 5.897, 5.614], [8.84, 7.885, 9.708], [9.628, 2.976, 12.926], [0.892, 1.212, 9.143], [1.892, 6.64, 9.184], [4.558, 8.017, 11.542], [1.86, 8.289, 14.885], [6.396, 6.218, 6.758], [0.462, 6.338, 13.12], [6.425, 4.864, 7.696], [9.197, 1.808, 7.784], [9.588, 7.206, 13.229], [5.918, 7.503, 7.614], [6.14, 3.351, 7.118], [2.119, 2.193, 7.069], [5.834, 2.175, 8.188], [2.891, 2.89, 9.619], [3.899, 4.96, 6.042], [4.756, 9.235, 12.572], [10.445, 3.09, 5.811], [4.702, 3.563, 6.37], [0.299, 5.022, 14.074], [1.538, 3.124, 11.907], [3.061, 5.105, 10.962], [4.44, 0.742, 15.642], [5.041, 6.644, 12.274], [2.878, 3.517, 11.092], [5.162, 4.564, 13.823], [8.908, 0.641, 10.02], [7.493, 2.953, 6.236], [4.08, 2.968, 12.001], [8.162, 7.109, 10.97], [9.985, 8.856, 10.414], [2.922, 7.51, 15.863], [9.209, 6.753, 8.602], [0.376, 6.528, 6.784], [5.028, 0.92, 8.853], [1.721, 7.179, 13.671], [9.854, 1.72, 9.267], [5.696, 10.062, 8.353], [9.309, 6.097, 7.154], [1.32, 4.409, 7.765], [5.862, 6.002, 13.484], [7.271, 9.93, 22.726], [3.318, 3.13, 14.639], [2.017, 2.195, 24.492], [5.521, 3.566, 23.016], [0.187, 8.56, 18.721], [3.672, 8.448, 18.84], [3.773, 6.15, 24.119], [1.889, 0.729, 20.352], [2.021, 3.565, 23.019], [5.534, 9.717, 18.878], [9.02, 8.816, 23.019], [3.721, 3.204, 18.856], [5.524, 5.004, 24.543], [7.282, 1.843, 20.328], [0.1, 7.443, 20.472], [7.27, 7.404, 22.535], [0.273, 6.151, 24.119], [0.268, 7.403, 22.535], [9.021, 7.446, 24.492], [9.322, 0.769, 19.982], [2.179, 9.847, 18.89], [5.523, 10.254, 24.542], [1.958, 4.329, 18.9], [9.058, 3.231, 20.96], [7.204, 5.604, 18.966], [9.01, 8.646, 20.88], [2.018, 7.444, 24.494], [5.549, 0.827, 20.67], [2.02, 8.815, 23.02], [7.273, 6.151, 24.118], [3.766, 7.403, 22.536], [5.622, 9.17, 17.056], [0.271, 0.902, 24.117], [0.271, 9.929, 22.729], [0.308, 1.997, 20.498], [5.492, 6.114, 20.657], [5.514, 8.589, 20.803], [9.319, 4.957, 17.438], [0.267, 2.153, 22.533], [5.194, 5.074, 17.262], [1.98, 3.321, 20.879], [9.022, 4.594, 19.35], [7.243, 7.151, 20.422], [9.021, 10.254, 24.542], [3.764, 2.153, 22.533], [5.255, 4.687, 19.226], [0.273, 4.68, 22.729], [2.022, 10.253, 24.543], [1.893, 4.969, 17.045], [5.518, 2.196, 24.488], [3.375, 5.655, 19.526], [3.846, 7.351, 20.467], [2.024, 5.003, 24.544], [3.771, 0.902, 24.117], [9.018, 2.196, 24.488], [3.771, 4.679, 22.729], [5.519, 7.446, 24.49], [9.021, 3.567, 23.017], [1.594, 0.284, 17.346], [7.272, 0.902, 24.115], [3.77, 9.929, 22.729], [8.991, 6.123, 20.696], [0.576, 5.83, 19.335], [5.52, 8.817, 23.018], [3.847, 1.836, 20.358], [7.266, 2.155, 22.532], [0.391, 8.427, 15.513], [8.822, 9.75, 18.698], [9.022, 5.004, 24.542], [9.015, -0.031, 16.872], [7.272, 4.682, 22.727], [2.521, 9.697, 14.504], [2.232, 1.218, 15.497], [8.811, 2.282, 16.885], [5.609, 6.661, 14.955], [0.204, 3.14, 18.854], [0.196, 2.513, 15.306], [8.689, 9.099, 14.973], [6.379, 0.184, 12.191], [7.669, 3.093, 18.799], [7.362, 8.389, 18.888], [7.16, 0.462, 18.822], [3.892, 0.46, 18.853], [6.754, 2.164, 16.194], [7.2, 8.168, 13.363], [5.647, 1.97, 13.716], [4.82, 8.935, 15.094], [5.593, 3.308, 20.754], [0.185, 6.684, 17.027], [3.673, 5.305, 15.732], [7.348, 5.559, 16.46], [1.973, 8.329, 20.852]]}, "run_times": ["melt and quench of 2 cells with the learned potential PET-MAD, 64 runs (164 atoms): 2,331 to 5,099 s each on 4 vCPUs (AMD EPYC, Intel Xeon).", "r²SCAN relaxation in VASP, 128 runs (164 atoms): 930 to 4,250 s each on 16 vCPUs (AMD EPYC, Intel Xeon).", "HSE06 single point in VASP, 4 runs (164 atoms): 1,273 to 1,551 s each on 16 vCPUs (AMD EPYC)."]}